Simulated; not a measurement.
{"formula": "Sr6MgAu2", "space_group": "Immm", "property": "relaxed structure and formation energy", "method": {"name": "r²SCAN", "program": "dft", "known_error": "On alloys and other crystals with few anions or none in our tests, it missed measured formation enthalpies by 0.05 eV per atom and volumes by 1.5% on average. Its competing phases and elements may have used any of our builds. Put on one zero, their energies agreed within 0.13 meV per atom in nine of ten, but about one magnetic run in fifty ended in another state."}, "notes": ["A learned potential took the relaxation's first steps, and DFT finished it. No distortion of lower symmetry was looked for, except any that an order of spins or orbitals brings, so the crystal may be unstable against one.", "The values with spin–orbit coupling rest on a further run, with no atom moved and the spins started along c. All the others leave it out.", "The hull is built from a list of measured and predicted phases of these elements, in the same method. Most of those were relaxed by a learned potential and then loosely by DFT, which in a few left the potential's cell as it was.", "In our tests the cohesive energies of 22 transition metals missed by 0.4 eV per atom on average, and a compound carries its elements' errors in proportion.", "The states at the Fermi level are averaged over about 0.1 eV.", "A label such as Sr1 counts that element's sites, in the structure's order.", "The formation energy is relative to fcc Sr (ferromagnetic in r²SCAN, unlike the real metal; the moments lower that metal by about 8 meV per Sr atom), hcp Mg and fcc Au.", "Our list of phases has no other structure of this formula, so none was compared.", "r²SCAN can give a metal moments that are too large, or that the real one lacks, and can choose the wrong order."], "caution": "Some of these results are doubtful; see the notes after them.", "structure": {"cell": {"a": 10.533, "b": 10.908, "c": 12.053}, "sites": [["Sr", "8l", 0, 0.1938, 0.2428], ["Sr", "8m", 0.3182, 0, 0.3407], ["Sr", "8n", 0.2936, 0.1765, 0], ["Mg", "2a", 0, 0, 0], ["Mg", "2c", 0.5, 0.5, 0], ["Au", "4g", 0, 0.3019, 0], ["Au", "4j", 0.5, 0, 0.1315]], "relaxed_in": "r²SCAN", "before_relaxation": {"source": "a calculated one from the Alexandria database", "space_group": "Immm", "cell": {"a": 10.572, "b": 10.807, "c": 12.189}, "sites": [["Sr", "8l", 0, 0.1947, 0.244], ["Sr", "8m", 0.3161, 0, 0.3399], ["Sr", "8n", 0.2931, 0.1784, 0], ["Mg", "2a", 0, 0, 0], ["Mg", "2c", 0.5, 0.5, 0], ["Au", "4g", 0, 0.2996, 0], ["Au", "4j", 0.5, 0, 0.133]]}}, "values": {"formation_energy_eV_per_atom": -0.393, "energy_above_hull_meV_per_atom": 25, "cohesive_energy_eV_per_atom": 2.54, "band_gap_eV": 0.0, "states_at_fermi_level_per_eV_per_atom": 0.77, "unenhanced_sommerfeld_coefficient_mJ_per_K2_per_mol_of_atoms": 1.82, "density_g_per_cm3": 4.53, "volume_Å3_per_atom": 38.47, "magnetic_order": "antiferromagnetic", "kind_of_order_is_decided_in_this_method": true, "net_moment_μB_per_formula_unit": 0.0, "formation_energy_with_spin_orbit_eV_per_atom": -0.397, "band_gap_with_spin_orbit_eV": 0.0, "states_at_fermi_level_with_spin_orbit_per_eV_per_atom": 0.81, "dimensions_of_bonding": 3, "is_polar": false, "nearest_neighbours_Å": {"Sr–Au": 3.16, "Mg–Au": 3.29, "Sr–Mg": 3.61}, "neighbours": {"Sr1": "2 Au at 3.16 and 3.67 Å, 2 Mg at 3.61 and 3.75 Å and 9 Sr at 3.98 to 4.26 Å", "Sr2": "3 Au (1 at 3.17 and 2 at 3.47 Å), 8 Sr at 3.83 to 4.19 Å and 1 Mg at 3.86 Å", "Sr3": "3 Au (2 at 3.31 and 1 at 3.38 Å), 2 Mg at 3.64 and 4.14 Å and 8 Sr at 3.85 to 4.35 Å", "Mg1": "2 Au at 3.29 Å and 8 Sr (4 at 3.61 and 4 at 3.64 Å)", "Mg2": "12 Sr (4 at 3.75, 4 at 3.86 and 4 at 4.14 Å) [icosahedron]", "Au1": "8 Sr (2 at 3.16, 2 at 3.38 and 4 at 3.47 Å) and 1 Mg at 3.29 Å", "Au2": "8 Sr (2 at 3.17, 4 at 3.31 and 2 at 3.67 Å) and 1 Au at 3.17 Å"}, "lowest_mixture_of_other_formulas": [{"formula": "Sr5Au2", "space_group": "C2/c", "share_of_atoms": 0.778, "formation_energy_eV_per_atom": -0.513, "structure_is_by_analogy": true}, {"formula": "SrMg2", "space_group": "P6_3/mmc", "share_of_atoms": 0.167, "formation_energy_eV_per_atom": -0.111, "structure_is_from": "the Materials Project"}, {"formula": "Sr", "share_of_atoms": 0.056}], "energy_above_that_mixture_meV_per_atom": 25}, "notes_on_the_results": {"notes": ["The relaxed crystal is itself among the listed phases, one from Alexandria.", "In its magnetic order, a distortion strains the crystal by up to 0.2% and shifts atoms by up to 0.01 Å, which is averaged out in the structure that is given."]}, "run_times": {"relaxation_and_ground_state": ["The learned potential PET-MAD, first guess at the structure, which DFT may not use (18 atoms): 18 s on 4 vCPUs (AMD EPYC).", "r²SCAN single point (18 atoms, 16 k-points, spin-polarised): 2.8 min on 4 vCPUs (Intel Xeon).", "r²SCAN single point, 9 runs (light settings): from 7 s (18 atoms, 72 k-points) to 5.9 min (36 atoms, 36 k-points, spin-polarised) on 16 vCPUs, summing to 17 min.", "r²SCAN relaxation, 11 runs: from 21 s (18 atoms, 5×5×5 k-mesh, 3 steps) to 9.1 min (36 atoms, 30 k-points, spin-polarised, 4 steps) on 16 vCPUs, summing to 41 min.", "r²SCAN single point with band energies (72 atoms, 48 k-points, bands at 47 k-points, spin-polarised): 11 min on 16 vCPUs (AMD EPYC).", "r²SCAN single point with density of states (72 atoms, 9 k-points, 72-point k-mesh for the density of states, spin-polarised): 3.0 min on 16 vCPUs (AMD EPYC).", "r²SCAN+SOC single point with density of states (72 atoms, 9 k-points, 72-point k-mesh for the density of states): 30 min on 16 vCPUs (Intel Xeon).", "Together these used 27 vCPU-hours."]}}